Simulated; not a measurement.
{"formula": "CuGa2AsSe2", "space_group": "I-4m2", "property": "point defect", "of": {"defect": "Mg on Ga's site"}, "method": {"name": "HSE06 supercell at one k-point, with the atoms held where r²SCAN left them after a search in PBEsol, and corrected for its size", "program": "VASP 6.6.1, with our DFT code for the band gap and the permittivities, and pydefect 0.10.1 for the correction", "known_error": "Only two deep acceptors' levels were checked, which were 0.06 and 0.13 eV deeper than measured."}, "notes": ["Only the nearest neighbours are listed, so longer bonds may be left out.", "A shallow level's depth isn't the hybrid's own, since the model takes its mass and permittivity from the study in r²SCAN.", "The remaining notes are on the crystal's structure and ground state.", "r²SCAN puts Cu's and Ag's filled d levels too high, so such a compound's gap is typically 0.6 to 1.1 eV too narrow, and can close."], "caution": "Some of these results are doubtful; see the notes after them.", "structure": {"cell": {"a": 3.963, "c": 16.921}, "sites": [["Cu", "2a", 0, 0, 0], ["Ga", "4e", 0, 0, 0.3337], ["As", "2c", 0, 0.5, 0.25], ["Se", "4f", 0, 0.5, 0.5803]], "relaxed_in": "r²SCAN", "starting_structure": "a calculated one, made by putting other elements into a structure from the Materials Project or the Crystallography Open Database and relaxing it with the learned potential PET-OMat"}, "values": {"host_band_gap_eV": 0.89, "stable_charges": [0, -1], "transition_levels": [{"charges": "0/-1", "above_valence_band_eV": 0.05, "below_conduction_band_eV": 0.83, "kind": "shallow acceptor"}]}, "ground_state": {"method": "r²SCAN", "program": "our DFT code", "energy_above_hull_meV_per_atom": 12, "magnetic_order": "none"}, "notes_on_the_results": {"notes": ["Charges from +1 to −1 were calculated, in a supercell of 54 atoms whose images lie 11.9 Å apart. There, at one mean-value k-point, away from Γ, VASP relaxed six defect structures with PBEsol, and then, with r²SCAN, the best at each charge that the defect held. A relaxation stops, often at its first step in the second functional, once it is predicted to gain under 4 meV more in the first or 8 meV in the second, and that gain is counted. One that runs out of steps may have up to 50 meV left. The size correction (after Kumagai and Oba) uses a static permittivity of 11.2 to 12.2 by axis, from our DFT code's perturbation theory with r²SCAN. That functional gives this crystal a direct gap of only 0.19 eV, so the permittivity is a rough one, from a coarse k-mesh that avoids the points of high symmetry.", "VASP then ran HSE06 on two of the defect's structures and on the perfect cell, with the atoms held. Those are the states that were stable in r²SCAN or might become so, and the hybrid hasn't tested any other charge. The valence-band top is the perfect cell's highest level, moved by r²SCAN's step from its k-point to the true top, and the gap of 0.9 eV is HSE06's by our DFT code.", "As the Fermi level rises through the gap, the defect's charge goes from 0 to −1. (0/−1) is shallow: no deeper state of its hole was found, and a hydrogen-like model with a calculated band mass of 0.53 free-electron masses binds it by roughly 0.051 eV. No positive state was found to be stable in the gap.", "Counting from the valence-band top, the study from r²SCAN's energies, in the same gap, has (0/−1) shallow, about 0.051 eV from the valence-band top by a hydrogen-like model.", "At a charge of −1, it has 2 Se at 2.50 Å and 2 As at 2.55 Å, where Ga had 2 As at 2.44 Å and 2 Se at 2.46 Å, and lies 0.3 Å off the site.", "In HSE06 some of the charge is in a band at a charge of 0, so that state is left out.", "These further numbers aren't settled. A state at a charge of 0 isn't counted, since some of the charge is in a band. If it is counted, then by HSE06's own states, at 0 and −1, (0/−1) lies 0.14 eV above the valence-band top. The energy of so spread a hole depends on the cell. At its one k-point, the perfect crystal's highest filled level lies 0.14 eV below the valence-band top, and the hole gains up to 0.11 eV by exchange with itself."]}, "run_times": {"this_property": ["Our DFT code, r²SCAN single point (6 atoms, 64 k-points): 6 s on 4 vCPUs (AMD EPYC).", "Our DFT code, HSE06 single point with band energies, 2 runs (6 atoms, 147 k-points): 45 s (bands at 1 k-point) and 72 s (bands at 3 k-points) on 16 vCPUs (AMD EPYC).", "Our DFT code, HSE06 single point (6 atoms, 147 k-points): 40 s on 16 vCPUs (AMD EPYC).", "Our DFT code, r²SCAN single point with band energies (6 atoms, 144 k-points, bands at 4 k-points): 8 s on 4 vCPUs (AMD EPYC).", "Our DFT code, r²SCAN DFPT permittivity and Born charges with their ground state (6 atoms, 64 k-points): 4.4 min on 4 vCPUs (AMD EPYC).", "Our DFT code, r²SCAN DFPT Γ-point phonons with their ground state (6 atoms, 64 k-points): 14 min on 4 vCPUs (AMD EPYC).", "pydefect, finite-size charge corrections, 6 runs: 2 to 3 s each on 4 vCPUs, summing to 14 s.", "Its runs, timed or not, include those on the perfect crystal, and the semilocal search for the defect's structures."]}}